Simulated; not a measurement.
{"formula": "Sr3Fe2GeO9", "space_group": "P-3m1", "property": "relaxed structure and formation energy", "method": {"name": "r²SCAN+U (U = 2.5 eV on Fe)", "program": "dft", "known_error": "On oxides and halides with a U in our tests, it missed measured formation enthalpies by 0.03 eV per atom and volumes by 1% on average. Its competing phases and elements may have used one too. Put on one zero, their energies agreed within 0.13 meV per atom in nine of ten, but about one magnetic run in fifty ended in another state."}, "notes": ["A learned potential took the relaxation's first steps, and DFT finished it. No distortion of lower symmetry was looked for, except any that an order of spins or orbitals brings, so the crystal may be unstable against one.", "The hull is built from a list of measured and predicted phases of these elements, in the same method. Most of those were relaxed by a learned potential and then loosely by DFT, which in a few left the potential's cell as it was.", "The energies of the metals with a U, and of O₂, F₂ and Cl₂, each have a shift that is fitted to measured formation enthalpies.", "The states at the Fermi level are averaged over about 0.1 eV.", "A label such as Sr1 counts that element's sites, in the structure's order.", "The formation energy is relative to fcc Sr (ferromagnetic in r²SCAN, unlike the real metal; the moments lower that metal by about 8 meV per Sr atom), Fe's fitted energy, diamond Ge and O₂'s fitted energy.", "Our list of phases has no other structure of this formula, so none was compared.", "r²SCAN+U can choose the wrong magnetic order, or give one to a crystal that really has none."], "caution": "Some of these results are doubtful; see the notes after them.", "values": {"formation_energy_eV_per_atom": -2.327, "energy_above_hull_meV_per_atom": 34, "band_gap_eV": 0.0, "states_at_fermi_level_per_eV_per_atom": 0.18, "unenhanced_sommerfeld_coefficient_mJ_per_K2_per_mol_of_atoms": 0.43, "density_g_per_cm3": 5.77, "volume_Å3_per_atom": 11.34, "magnetic_order": "ferromagnetic", "kind_of_order_is_decided_in_this_method": true, "net_moment_μB_per_formula_unit": 8.33, "dimensions_of_bonding": 3, "is_polar": false, "nearest_neighbours_Å": {"Ge–O": 1.89, "Fe–O": 1.93, "Sr–O": 2.71}, "neighbours": {"Sr1": "12 O at 2.72 Å [SrO₁₂ cuboctahedron]", "Sr2": "12 O (3 at 2.71 and 9 at 2.72 Å) [SrO₁₂ cuboctahedron]", "Fe": "6 O (3 at 1.93 and 3 at 1.94 Å) [FeO₆ octahedron]", "Ge": "6 O at 1.89 Å [GeO₆ octahedron]", "O1": "2 Fe at 1.93 Å (180° apart) and 4 Sr at 2.72 Å", "O2": "1 Ge at 1.89 Å, 1 Fe at 1.94 Å (Ge–O–Fe 180°) and 4 Sr (1 at 2.71 and 3 at 2.72 Å)"}, "shortest_distances_of_other_pairs_Å": {"Sr–Fe": 3.3, "Sr–Ge": 3.32, "Fe–Ge": 3.83, "Sr–Sr": 3.84, "Fe–Fe": 3.86}, "lowest_mixture_of_other_formulas": [{"formula": "SrFeO3", "space_group": "Pm-3m", "share_of_atoms": 0.667, "formation_energy_eV_per_atom": -2.236, "structure_is_from": "the Materials Project"}, {"formula": "SrGeO3", "space_group": "P-1", "share_of_atoms": 0.333, "formation_energy_eV_per_atom": -2.61, "structure_is_from": "the Materials Project"}], "energy_above_that_mixture_meV_per_atom": 34}, "structure": {"cell": {"a": 5.436, "c": 6.646}, "sites": [["Sr", "1a", 0, 0, 0], ["Sr", "2d", "1/3", "2/3", 0.3337], ["Fe", "2d", "1/3", "2/3", 0.8305], ["Ge", "1b", 0, 0, 0.5], ["O", "3e", 0.5, 0, 0], ["O", "6i", 0.1643, 0.8357, 0.6641]], "relaxed_in": "r²SCAN+U (U = 2.5 eV on Fe)", "before_relaxation": {"source": "a calculated one from the Alexandria database", "space_group": "P-3m1", "cell": {"a": 5.526, "c": 6.785}, "sites": [["Sr", "1a", 0, 0, 0], ["Sr", "2d", "1/3", "2/3", 0.3325], ["Fe", "2d", "1/3", "2/3", 0.8308], ["Ge", "1b", 0, 0, 0.5], ["O", "3e", 0.5, 0, 0], ["O", "6i", 0.1634, 0.8366, 0.6626]]}}, "notes_on_the_results": {"notes": ["Through its 12 O, Sr1 shares faces with 6 Sr, 6 Fe and 2 Ge, and corners with 12 Sr. Through its 12 O, Sr2 shares faces with 6 Sr, 5 Fe and 3 Ge, and corners with 12 Sr. Through its 6 O, Fe shares faces with 8 Sr, and corners with 3 Fe (Fe–O–Fe 180°) and 3 Ge. Through its 6 O, Ge shares faces with 8 Sr, and corners with 6 Fe.", "Occupations of the d shells' natural orbitals, out of 1 for each spin, with U = 2.5 eV on Fe: Fe, majority 1.00 × 3, 0.88 × 2 and minority 0.28 × 2, 0.16 × 3.", "The electrons with a U may settle in several states, and this is the lowest that a search found in this cell.", "The crystal comes out as a metal with its U, which suits insulators: a U favours moments, and an order of charges or orbitals that would open a gap can be missed."]}, "run_times": {"relaxation_and_ground_state": ["The learned potential PET-OMat, first guess at the structure, which DFT may not use (15 atoms): 6 s on 4 vCPUs (Intel Xeon).", "r²SCAN+U single point, 16 runs (15 atoms, spin-polarised): from 7 s (36 k-points, light settings) to 37 s (72 k-points) on 4 vCPUs (AMD EPYC), summing to 5.2 min.", "r²SCAN+U single point, 10 runs (spin-polarised): from 11 s (30 atoms, 72 k-points, light settings) to 61 s (60 atoms, 96 k-points, light settings) on 16 vCPUs (AMD EPYC), summing to 3.2 min.", "r²SCAN+U search for the lowest filling of the orbitals, 2 runs (15 atoms, 18 k-points, spin-polarised, light settings): 8 to 11 s each on 4 vCPUs (AMD EPYC).", "r²SCAN+U relaxation, 2 runs (spin-polarised): 22 s (15 atoms, 288 k-points, 7 steps) and 23 s (30 atoms, 144 k-points, 5 steps) on 16 vCPUs (AMD EPYC).", "r²SCAN+U single point (15 atoms, 135 k-points, light settings): 9 s on 4 vCPUs (AMD EPYC).", "r²SCAN+U single point with band energies, 2 runs (15 atoms, 486 k-points, spin-polarised): 16 s (bands at 7 k-points) and 27 s (bands at 131 k-points) on 16 vCPUs (AMD EPYC).", "Together these used 98 vCPU-minutes."]}}